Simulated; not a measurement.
{"formula": "Y3Cu4Ge4", "space_group": "Immm", "property": "orbital make-up of the electronic states", "method": {"name": "r²SCAN, with Löwdin's projections of the states", "program": "our DFT code", "known_error": "In our tests on 61 crystals, our DFT code and VASP agreed within 0.05 eV on a centre and 1 point on a share nine times in ten, but another choice of orbitals often changes a share by 10 to 60% of itself, and typically moves a centre by 0.1 eV, or by 0.3 for an early metal's d and 0.7 for a metal's p."}, "notes": ["Our DFT code projects the states on free atoms' orbitals, made orthogonal by Löwdin's method, and our own script averages over energy, so counts and shares are approximate.", "A shell's centre is the mean energy of the middle 80% of its filled states, over all its element's atoms, and its marks are the means around their 10% and 90% points. Its count includes its share of the bonds, so a formally empty shell has one too.", "Energies are from the Fermi level, and states are counted down to −12 eV, or −17 for Y 4d, Ge 4s and Ge 4p. A shell may have gaps between its marks, so its centre is a mean and needn't be a level. Weight in a distant band can pull a mark far out, and the centre too.", "Densities of states are of both spins, and are converged to about 5%, except beside narrow peaks and in dips. Those at the Fermi level are averaged over about 0.1 eV, so beside a steep edge they take in its tail.", "The rest of the states lies in shells that aren't named, such as most elements' outer s, or in no orbital, as between the atoms. Most metals' empty p shells aren't projected on, so their neighbours' counts and shares take in part of that weight.", "The d shell of Y is wide enough to take in part of the neighbours' states, so its weight in the filled states and at the Fermi level can be too high."], "structure": {"cell": {"a": 4.185, "b": 6.62, "c": 13.892}, "sites": [["Y", "2a", 0, 0, 0], ["Y", "4j", 0.5, 0, 0.3689], ["Cu", "8l", 0, 0.312, 0.3317], ["Ge", "4h", 0, 0.1903, 0.5], ["Ge", "4i", 0, 0, 0.2167]], "relaxed_in": "r²SCAN", "starting_structure": "a calculated one from the Materials Project"}, "values": {"filled_shells": {"Y 4d": {"electrons_per_atom": 2.2, "centre_eV": -2.72, "lower_mark_eV": -7.9, "upper_mark_eV": -0.5}, "Cu 3d": {"electrons_per_atom": 9.7, "centre_eV": -3.3, "lower_mark_eV": -4.2, "upper_mark_eV": -2.2}, "Ge 4s": {"electrons_per_atom": 1.4, "centre_eV": -8.99, "lower_mark_eV": -10.5, "upper_mark_eV": -4.5}, "Ge 4p": {"electrons_per_atom": 3.3, "centre_eV": -2.94, "lower_mark_eV": -5.6, "upper_mark_eV": -0.9}}, "states_at_the_fermi_level_per_eV_per_atom": 0.19, "mean_states_per_eV_per_atom_in_ranges_from_the_fermi_level": {"−1.5 to 0 eV": 0.5, "−0.3 to 0 eV": 0.26, "0 to 0.3 eV": 0.15, "0 to 1.5 eV": 0.24}, "shares_at_the_fermi_level_percent": {"Y 4d": 45, "Ge 4p": 32, "Cu 3d": 15, "Ge 4s": 2, "the rest": 6}, "states_at_the_fermi_level_per_eV_per_atom_of_its_element": {"Y 4d": 0.32, "Cu 3d": 0.082, "Ge 4s": 0.011, "Ge 4p": 0.17}}, "ground_state": {"method": "r²SCAN", "program": "our DFT code", "energy_above_hull_meV_per_atom": 0, "magnetic_order": "none"}, "notes_on_the_results": {"notes": ["Within 1.5 eV of the Fermi level the density of states, per eV and atom and averaged over about 0.1 eV, is highest (0.79) at the lower end of that range. Within 1.5 eV of the Fermi level it is lowest (0.14) at +0.25 eV."]}, "run_times": {"this_property": ["Our DFT code, r²SCAN single point with density of states (11 atoms, 9×9×9 k-mesh, 16×16×16 k-mesh for the density of states): 56 s on 16 vCPUs (AMD EPYC)."]}}